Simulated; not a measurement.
{"formula": "ZnS", "space_group": "P3m1", "property": "relaxed structure and formation energy", "method": {"name": "r²SCAN", "program": "dft", "known_error": "On compounds other than oxides and halides in our tests, it missed measured formation enthalpies by 0.06 eV per atom and volumes by 1.6% on average. Its competing phases and elements may have used any of our builds. Put on one zero, their energies agreed within 0.13 meV per atom in nine of ten, but about one magnetic run in fifty ended in another state."}, "notes": ["A learned potential took the relaxation's first steps, and DFT finished it. No distortion of lower symmetry was looked for, except any that an order of spins or orbitals brings, so the crystal may be unstable against one.", "The hull is built from a list of measured and predicted phases of these elements, in the same method. Most of those were relaxed by a learned potential and then loosely by DFT, which in a few left the potential's cell as it was.", "A label such as Zn1 counts that element's sites, in the structure's order.", "The formation energy is relative to hcp Zn and orthorhombic S₈.", "The gap in r²SCAN is typically 20 to 30% too narrow, by our tests."], "structure": {"cell": {"a": 3.81, "c": 62.276}, "sites": [["Zn", "1a", 0, 0, 0], ["Zn", "1a", 0, 0, 0.1001], ["Zn", "1a", 0, 0, 0.25], ["Zn", "1a", 0, 0, 0.4], ["Zn", "1a", 0, 0, 0.55], ["Zn", "1a", 0, 0, 0.6999], ["Zn", "1a", 0, 0, 0.8], ["Zn", "1b", "1/3", "2/3", 0.05], ["Zn", "1b", "1/3", "2/3", 0.2], ["Zn", "1b", "1/3", "2/3", 0.35], ["Zn", "1b", "1/3", "2/3", 0.4501], ["Zn", "1b", "1/3", "2/3", 0.6], ["Zn", "1b", "1/3", "2/3", 0.75], ["Zn", "1b", "1/3", "2/3", 0.9], ["Zn", "1c", "2/3", "1/3", 0.1501], ["Zn", "1c", "2/3", "1/3", 0.3], ["Zn", "1c", "2/3", "1/3", 0.5], ["Zn", "1c", "2/3", "1/3", 0.65], ["Zn", "1c", "2/3", "1/3", 0.85], ["Zn", "1c", "2/3", "1/3", 0.95], ["S", "1a", 0, 0, 0.0375], ["S", "1a", 0, 0, 0.1376], ["S", "1a", 0, 0, 0.2875], ["S", "1a", 0, 0, 0.4375], ["S", "1a", 0, 0, 0.5875], ["S", "1a", 0, 0, 0.7374], ["S", "1a", 0, 0, 0.8375], ["S", "1b", "1/3", "2/3", 0.0876], ["S", "1b", "1/3", "2/3", 0.2375], ["S", "1b", "1/3", "2/3", 0.3874], ["S", "1b", "1/3", "2/3", 0.4875], ["S", "1b", "1/3", "2/3", 0.6375], ["S", "1b", "1/3", "2/3", 0.7875], ["S", "1b", "1/3", "2/3", 0.9375], ["S", "1c", "2/3", "1/3", 0.1875], ["S", "1c", "2/3", "1/3", 0.3375], ["S", "1c", "2/3", "1/3", 0.5375], ["S", "1c", "2/3", "1/3", 0.6874], ["S", "1c", "2/3", "1/3", 0.8874], ["S", "1c", "2/3", "1/3", 0.9875]], "relaxed_in": "r²SCAN", "before_relaxation": {"source": "a calculated one from the Materials Project", "space_group": "P3m1", "cell": {"a": 3.807, "c": 62.285}, "sites": [["Zn", "1a", 0, 0, 0], ["Zn", "1a", 0, 0, 0.1], ["Zn", "1a", 0, 0, 0.25], ["Zn", "1a", 0, 0, 0.4], ["Zn", "1a", 0, 0, 0.55], ["Zn", "1a", 0, 0, 0.7], ["Zn", "1a", 0, 0, 0.8], ["Zn", "1b", "1/3", "2/3", 0.05], ["Zn", "1b", "1/3", "2/3", 0.2], ["Zn", "1b", "1/3", "2/3", 0.35], ["Zn", "1b", "1/3", "2/3", 0.45], ["Zn", "1b", "1/3", "2/3", 0.6], ["Zn", "1b", "1/3", "2/3", 0.75], ["Zn", "1b", "1/3", "2/3", 0.9], ["Zn", "1c", "2/3", "1/3", 0.15], ["Zn", "1c", "2/3", "1/3", 0.3], ["Zn", "1c", "2/3", "1/3", 0.5], ["Zn", "1c", "2/3", "1/3", 0.65], ["Zn", "1c", "2/3", "1/3", 0.85], ["Zn", "1c", "2/3", "1/3", 0.9501], ["S", "1a", 0, 0, 0.0374], ["S", "1a", 0, 0, 0.1375], ["S", "1a", 0, 0, 0.2875], ["S", "1a", 0, 0, 0.4375], ["S", "1a", 0, 0, 0.5875], ["S", "1a", 0, 0, 0.7374], ["S", "1a", 0, 0, 0.8375], ["S", "1b", "1/3", "2/3", 0.0875], ["S", "1b", "1/3", "2/3", 0.2375], ["S", "1b", "1/3", "2/3", 0.3874], ["S", "1b", "1/3", "2/3", 0.4875], ["S", "1b", "1/3", "2/3", 0.6375], ["S", "1b", "1/3", "2/3", 0.7875], ["S", "1b", "1/3", "2/3", 0.9375], ["S", "1c", "2/3", "1/3", 0.1875], ["S", "1c", "2/3", "1/3", 0.3375], ["S", "1c", "2/3", "1/3", 0.5375], ["S", "1c", "2/3", "1/3", 0.6875], ["S", "1c", "2/3", "1/3", 0.8874], ["S", "1c", "2/3", "1/3", 0.9875]]}}, "values": {"formation_energy_eV_per_atom": -0.981, "energy_above_hull_meV_per_atom": 0, "cohesive_energy_eV_per_atom": 3.19, "band_gap_eV": 2.71, "gap_is_direct": true, "least_direct_gap_eV": 2.71, "density_g_per_cm3": 4.13, "volume_Å3_per_atom": 19.58, "magnetic_order": "none", "dimensions_of_bonding": 3, "is_polar": true, "nearest_neighbours_Å": {"Zn–S": 2.33}, "neighbours": {"Zn1, Zn2, Zn3, Zn4, Zn5, Zn6, Zn7, Zn8, Zn9, Zn10, Zn11, Zn12, Zn13, Zn14, Zn15, Zn16, Zn17, Zn18, Zn19 and Zn20": "4 S at 2.33 to 2.34 Å [ZnS₄ tetrahedron]", "S1, S2, S3, S4, S5, S6, S7, S8, S9, S10, S11, S12, S13, S14, S15, S16, S17, S18, S19 and S20": "4 Zn at 2.33 to 2.34 Å"}, "shortest_distances_of_other_pairs_Å": {"Zn–Zn": 3.81}, "lowest_mixture_of_other_formulas": [{"formula": "ZnS2", "space_group": "Pa-3", "share_of_atoms": 0.75, "formation_energy_eV_per_atom": -0.51, "structure_is_from": "the Materials Project"}, {"formula": "Zn", "share_of_atoms": 0.25}], "energy_above_that_mixture_meV_per_atom": -599}, "measured": ["Measured on ZnS (zincblende, F-43m): band gap 3.66 eV (300 K, direct).", "Measured on ZnS (sphalerite, F-43m): band gap 3.6 eV.", "Measured on ZnS (phase not stated): band gap 3.54 eV (bulk).", "Measured on ZnS (sphalerite, F-43m): band gap 3.54 eV (298 K).", "Measured on ZnS (cubic, F-43m): band gap 3.68 eV (298 K).", "Measured on ZnS (β, F-43m): band gap 3.6 eV (0 K).", "Measured on ZnS (phase not stated): cohesive energy 3.18 eV per atom (bulk 3D crystal).", "Measured on ZnS (phase not stated): cohesive energy 147 kcal/mol.", "Measured on ZnS (wurtzite 2H, P63mc): density 4.09 g/cm³ (X-ray density).", "Measured on ZnS (sphalerite, F-43m): formation enthalpy -202.9 kJ/mol (298 K).", "Measured on ZnS (F-43m): formation enthalpy -206 kJ/mol (298 K, thermochemical tables).", "Measured on ZnS (F-43m): formation enthalpy -206 kJ/mol, or -1.07 eV/atom (298 K, thermochemical tables).", "Measured: volume 19.78 Å³/atom (diffraction)."], "notes_on_the_results": {"notes": ["Through its 4 S, each Zn shares corners with 12 Zn (Zn–S–Zn 109 to 110°).", "Another structure of this formula, a measured one (COD 9000107) in space group F-43m, lies 1 meV per atom below the crystal, which counts as a tie, and has nearly the same volume.", "No moments survive from a start with parallel spins.", "The band gap is direct, at Γ."]}, "run_times": {"relaxation_and_ground_state": ["The learned potential PET-MAD, first guess at the structure, which DFT may not use (40 atoms): 12 s on 4 vCPUs (Intel Xeon).", "r²SCAN single point, 2 runs (40 atoms): 21 s (36 k-points, spin-polarised) and 22 s (100 k-points) on 16 vCPUs (AMD EPYC).", "r²SCAN relaxation (40 atoms, 36 k-points, 3 steps): 14 s on 16 vCPUs (AMD EPYC).", "r²SCAN single point with band energies, 2 runs (40 atoms, 36 k-points): 19 s (bands at 8 k-points) and 28 s (bands at 28 k-points) on 16 vCPUs (AMD EPYC).", "Together these used 29 vCPU-minutes."]}}